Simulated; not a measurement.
{"material": "A free film of anatase (I4₁/amd) TiO2 with (101) faces, 4 layers of cations thick, in a 2×1 cell, at its crystal's own lattice, with 4 × (H2O taken up) on each face of the cell", "series": ["A free film of anatase (I4₁/amd) TiO2 with (101) faces, 4 layers of cations thick, in a 2×1 cell, at its crystal's own lattice, with n × (H2O taken up) on each face of the cell. What changes is the number n.", "A free film of anatase (I4₁/amd) TiO2 with (101) faces, 4 layers of cations thick, in a 2×1 cell, at its crystal's own lattice, with both faces ended alike. What changes is the ending."], "method": "Plane-wave PAW DFT in VASP 6.6.1, with static nuclei and a 600 eV cutoff, on a neutral periodic film of Ti16O40H16 with 14 Å of vacuum and a dipole correction. It was cut from the crystal's r²SCAN+rVV10 structure (indexed on a cell of 3.775, 3.775 and 9.530 Å at 90.0°, 90.0° and 90.0°), with a face of 7.549 × 5.462 Å at 69.8°. Energies are on a 1×3 k-mesh that is shifted off Γ. Levels are on a 2×2 one with Γ, which can miss a band's edge, and so are HSE06's energies, as differences from r²SCAN+rVV10's. One-shot HSE06 is HSE06's energy and levels on r²SCAN+rVV10's orbitals, without self-consistency. There is no vibrational energy, substrate or electrode. The learned potential PET-MAD, with an electrostatic term of ours, relaxed 1152 arrangements of a face on 2 cuts of the crystal, with the inside held, and then 64 whole films. With its steps, r²SCAN+rVV10 relaxed 4 structures, and this is the lowest that keeps the phase. The others ended +0.07, +0.14 and +0.14 eV from it. No larger cell was searched, and no other phase unless the film fell into it. Its cations were cut only as they can be in the face's smallest cell. Every atom was free, with no symmetry. The other functionals' values are single points on that structure and on its crystal's. By our own marks, a film keeps its phase if at most a twentieth of its middle layers' bonds break, as few are new, and as vectors they lie within 0.35 Å of the crystal's on average. A bond that moves by over 1.2 Å counts as broken.", "known_errors": ["r²SCAN+rVV10's adsorption energies of water, with no vibrations, against 10 heats measured on oxides' powders: 39% off on average (our mark is 25%), and 10 are too large in size; the changes between them are 59% off (mark 50%), and 26 of 33 go the right way. This missed our marks.", "r²SCAN+rVV10's adsorption energies of water and ammonia, with no vibrations, against 6 from thermal desorption off single faces of TiO2 and MgO: 24% off on average (our mark is 25%), and 5 are too large in size; the changes between them are 40% off (mark 50%), and 6 of 6 go the right way. This met our marks.", "r²SCAN+rVV10's surface energies with water, against 7 measured on powders: 62% off on average (our mark is 25%), and 0 are too large in size; the changes between them are 92% off (mark 50%), and 13 of 17 go the right way. This missed our marks.", "The crystals' ionisation energies in HSE06, one-shot or self-consistent, against 9 from photoemission on oxides and GaN: 7% off on average (our mark is 10%), and 3 are too large in size; the changes between them are 71% off (mark 50%), and 24 of 27 go the right way. This missed our marks.", "A search with twice the effort, from another seed, found a lower form, by over 0.02 J/m², in 3 of 34 films with an ending or moved ions that keep their phase. The largest gain was 0.09 J/m², or 8% of their mean surface energy.", "The records give the forms so found, but a film with no such start may have missed as much.", "With hydrogen on the faces, the levels depend on which of several nearly tied arrangements is lowest. In 33 of our first 94 watered films with several forms, those within 0.1 eV of each other differed by over 0.5 eV in the vacuum's step, and by up to 1.9 eV, or 30% of an ionisation energy.", "In PBEsol, Quantum ESPRESSO's energies for each area differ from VASP's by 1.1% on average, in 82 of our bare films.", "On average over the 83 of our bare TiO2 films that had both, one-shot HSE06 differs from self-consistent HSE06 by 1.2% in the energy for each area, -0.04 eV (-0.4%) in the ionisation energy and +0.40 eV (+10.1%) in the gap.", "All these functionals put the anatase, brookite and α-PbO₂-type crystals under rutile, but calorimetry has the first two 27 and 7 meV per cation over it (Ranade et al., 2002), so comparisons of TiO2's phases are biased against rutile."], "doubts": ["Some of these results are doubtful; see the notes after them."], "thickness_at_the_crystal's_density_nm": 1.4, "r²SCAN+rVV10_phase": "Of the 60 bonds that its middle has as cut, it has broken 0, and it has made 0 new. As vectors they lie 0.05 Å from the crystal's. The coordination there is 6.0. So it keeps its phase.", "energies": {"about": "The film's energy over that of its crystal and the gases, for the area of its two faces, so it's their mean. The cell takes up 8 H2O, as free molecules at 0 K.", "surface_energy_J_per_m2": {"r²SCAN+rVV10": -0.729, "r²SCAN": -0.689, "PBEsol": -0.808, "LDA": -1.207, "one-shot HSE06": -0.524}, "the_compound's_usual_phase": "rutile (P4₂/mnm)", "the_film's_energy_over_that_phase's_crystal_and_the_gases_meV_per_cation": {"r²SCAN+rVV10": -224.5, "r²SCAN": -250.6, "PBEsol": -307.2, "LDA": -400.3, "one-shot HSE06": -248.7}, "its_own_crystal's_part_of_that_meV_per_cation": {"r²SCAN+rVV10": -4.3, "r²SCAN": -42.5, "PBEsol": -63.4, "LDA": -35.8, "one-shot HSE06": -90.5}, "coverage": "10.34 × (H2O taken up) per nm²", "energy_of_the_change_from_the_bare_film_eV": {"for": "each (H2O taken up)", "r²SCAN+rVV10": -0.95, "r²SCAN": -0.819, "PBEsol": -0.84, "LDA": -1.201, "one-shot HSE06": -0.664, "methods_agree_on_the_sign": "yes"}}, "r²SCAN+rVV10_stress": {"about": "The film's stress beyond its crystal's, as the mean of its two faces. It's positive where a face would shrink, and x is along the cell's first axis.", "surface_stress_N_per_m": {"xx": 0.53, "yy": 0.36, "xy": -0.09}}, "levels_eV": {"the_top's_vacuum_over_the_bottom's": {"r²SCAN+rVV10": 0.01, "r²SCAN": 0.01, "PBEsol": 0.01, "LDA": 0.0}, "about_the_edges": "Against the vacuum beside each face. The film's own edges are its last filled and first empty levels, wherever in the film they lie. The crystal's edges are those of the bulk, placed by the mean potential at the middle layers' cations, so they leave out surface states and confinement.", "the_film's_own_edges": {"r²SCAN+rVV10": {"top": {"ionisation_energy": 7.62, "electron_affinity": 4.92}, "bottom": {"ionisation_energy": 7.61, "electron_affinity": 4.92}, "gap": 2.7}, "one-shot HSE06": {"top": {"ionisation_energy": 8.31, "electron_affinity": 4.1}, "bottom": {"ionisation_energy": 8.31, "electron_affinity": 4.09}, "gap": 4.22}}, "the_crystal's_edges": {"r²SCAN+rVV10": {"top": {"ionisation_energy": 7.61, "electron_affinity": 5.07}, "bottom": {"ionisation_energy": 7.61, "electron_affinity": 5.07}, "gap": 2.54}, "one-shot HSE06": {"top": {"ionisation_energy": 8.31, "electron_affinity": 4.26}, "bottom": {"ionisation_energy": 8.31, "electron_affinity": 4.25}, "gap": 4.06}}, "change_in_the_crystal's_ionisation_energy_from_the_bare_film_as_the_faces'_mean": {"r²SCAN+rVV10": -0.13, "one-shot HSE06": -0.13, "methods_agree_on_the_sign": "yes"}}, "r²SCAN+rVV10_structure": {"about": "Coordinations are Hoppe's effective ones, with their weighted bond lengths. An anion's charge is Bader's, with its hydrogens'. A face's anions are those down to 1.2 Å under its outer layer of cations.", "space_group_within_0.05_A": "P-1", "its_cut_leaves_two_like_faces": true, "the_crystal": {"coordination": 6.0, "bond_A": 1.945, "bader_charge_e": 2.36, "anions": ["8 O on 3 cations at 1.95 Å, -1.18 e"]}, "layers_of_cations_from_the_top": {"coordination": [5.7, 6.0, 6.0, 5.7], "bond_A": [1.941, 1.944, 1.944, 1.941], "bader_charge_e": [2.34, 2.36, 2.36, 2.34]}, "spacings_between_them_A": [3.517, 3.501, 3.517], "their_changes_from_the_crystal's_percent": [0.2, -0.2, 0.2], "each_face's_anions_and_any_foreign_ones_inside": {"top": ["2 O on 2 cations at 1.88 Å, -1.15 e", "6 O on 3 cations at 1.96 Å, -1.19 e", "2 OH2 on 0 cations, +0.01 e", "2 OH2 on 1 cation at 2.17 Å, +0.02 e"], "bottom": ["2 O on 2 cations at 1.88 Å, -1.15 e", "6 O on 3 cations at 1.96 Å, -1.19 e", "2 OH2 on 0 cations, +0.01 e", "2 OH2 on 1 cation at 2.17 Å, +0.02 e"]}, "cell_A": [[7.549, 0.0, 0.0], [1.887, 5.125, 0.0], [0.0, 0.0, 30.6]], "fractional_positions": {"O": "0.2796 0.9424 0.7712; 0.7796 0.9424 0.7712; 0.1362 0.4366 0.7533; 0.6363 0.4366 0.7533; 0.5333 0.8776 0.7093; 0.0333 0.8776 0.7093; 0.3863 0.4548 0.6843; 0.8863 0.4548 0.6843; 0.7089 0.1679 0.6634; 0.2089 0.1679 0.6634; 0.5672 0.7298 0.6330; 0.0672 0.7298 0.6330; 0.4613 0.1581 0.5958; 0.9614 0.1581 0.5958; 0.8177 0.7302 0.5665; 0.3177 0.7302 0.5665; 0.6399 0.4416 0.5479; 0.1399 0.4416 0.5479; 0.4970 0.0119 0.5188; 0.9970 0.0119 0.5188; 0.3914 0.4366 0.4812; 0.8914 0.4366 0.4812; 0.7484 0.0068 0.4521; 0.2484 0.0068 0.4521; 0.0707 0.7183 0.4335; 0.5707 0.7183 0.4335; 0.9269 0.2903 0.4042; 0.4269 0.2903 0.4042; 0.8211 0.7186 0.3670; 0.3211 0.7186 0.3670; 0.1793 0.2804 0.3366; 0.6793 0.2804 0.3366; 0.5019 0.9937 0.3157; 0.0019 0.9937 0.3157; 0.8549 0.5707 0.2908; 0.3549 0.5707 0.2908; 0.2519 0.0117 0.2467; 0.7518 0.0117 0.2467; 0.6085 0.5059 0.2288; 0.1084 0.5059 0.2288", "H": "0.5231 0.5268 0.7698; 0.0230 0.5268 0.7698; 0.1852 0.2482 0.7632; 0.6852 0.2482 0.7632; 0.1880 0.8879 0.7550; 0.6880 0.8880 0.7550; 0.3772 0.9237 0.7486; 0.8772 0.9237 0.7486; 0.0109 0.5246 0.2514; 0.5109 0.5246 0.2514; 0.7002 0.5604 0.2450; 0.2001 0.5604 0.2449; 0.7028 0.2000 0.2368; 0.2029 0.2000 0.2368; 0.3651 0.9216 0.2302; 0.8650 0.9215 0.2302", "Ti": "0.6169 0.5429 0.6847; 0.1169 0.5429 0.6847; 0.4771 0.0947 0.6596; 0.9771 0.0946 0.6596; 0.5489 0.8055 0.5703; 0.0489 0.8055 0.5703; 0.4084 0.3678 0.5442; 0.9084 0.3678 0.5442; 0.4800 0.0806 0.4559; 0.9800 0.0806 0.4559; 0.3395 0.6430 0.4297; 0.8395 0.6430 0.4297; 0.4111 0.3537 0.3404; 0.9111 0.3537 0.3404; 0.7713 0.9055 0.3153; 0.2713 0.9054 0.3153"}}, "notes_on_the_results": {"doubts": ["Some of its molecules are on no cation, and can turn at little cost, so its levels and the vacuum's step are those of just one of many nearly tied arrangements."]}, "run_times": ["a crystal's r²SCAN+rVV10 relaxation in VASP, with steps from PET-MAD, 2 runs (6 atoms): 218 to 370 s each on 8 vCPUs (AMD EPYC, Intel Xeon).", "a search of the faces with the learned potential PET-MAD, 7 runs (24 to 72 atoms): 86 to 992 s each on 16 vCPUs (AMD EPYC).", "a film's r²SCAN+rVV10 relaxation in VASP, with steps from PET-MAD, 4 runs (24 to 72 atoms): 481 to 1,990 s each on 16 vCPUs (AMD EPYC, Intel Xeon).", "a film's r²SCAN+rVV10 relaxation in VASP, with steps from PET-MAD (72 atoms): 922 s on 32 vCPUs (AMD EPYC).", "relaxations with the learned potential PET-MAD, 3 runs (24 to 72 atoms): 19 to 49 s each on 8 vCPUs (AMD EPYC).", "a film's single points in VASP, in r²SCAN+rVV10, r²SCAN, PBEsol and the LDA, with Bader's charges by critic2, 2 runs (24 to 72 atoms): 494 to 1,992 s each on 16 vCPUs (Intel Xeon).", "a film's one-shot HSE06 single point in VASP, after one in r²SCAN+rVV10, 2 runs (24 to 72 atoms): 247 to 1,612 s each on 16 vCPUs (AMD EPYC).", "a crystal's single points in VASP, in r²SCAN+rVV10, r²SCAN, PBEsol and the LDA, with Bader's charges by critic2, 4 runs (6 to 12 atoms): 102 to 302 s each on 8 vCPUs (AMD EPYC, Intel Xeon).", "a crystal's one-shot HSE06 single point in VASP, after one in r²SCAN+rVV10, 4 runs (6 to 12 atoms): 72 to 351 s each on 8 vCPUs (AMD EPYC, Intel Xeon).", "a film's HSE06 single point in VASP, after one in r²SCAN+rVV10 (24 atoms): 4,934 s on 16 vCPUs (AMD EPYC).", "a crystal's HSE06 single point in VASP, after one in r²SCAN+rVV10 (6 atoms): 1,306 s on 16 vCPUs (AMD EPYC).", "a molecule's r²SCAN+rVV10 relaxation in VASP, and its single points in the other functionals (3 atoms): 457 s on 16 vCPUs (AMD EPYC)."]}